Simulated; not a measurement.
{"formula": "Pt5Al", "space_group": "C2/m", "property": "plasma frequency and Fermi velocity", "method": {"name": "r²SCAN", "program": "The DFT code and BoltzTraP2 26.3.1", "known_error": "In our tests on 28 metals, its plasma frequencies missed the measured ones by 13% in the median and were mostly too high, most of all in the magnets Fe and FeSn, at 1.7 and 2.6 times the measured."}, "notes": ["BoltzTraP2 interpolated the bands from 1598 irreducible k-points. The sums over the Fermi surface are at 300 K, without spin–orbit coupling. The plasma frequency is Drude's, unscreened. All electrons are taken to have one mean free path λ, which isn't calculated. Correlations that make electrons heavier are left out."], "caution": "The crystal's structure or ground state is in some doubt; see the notes after the results.", "values": {"plasma_frequency_eV": 5.58, "rms_fermi_velocity_1e5_m_per_s": 4.6, "resistivity_times_mean_free_path_1e-16_ohm_m2": 8.36, "lowest_plasma_frequency_eV": 4.02, "highest_plasma_frequency_eV": 6.81, "resistivity_times_mean_free_path_along_best_axis_1e-16_ohm_m2": 5.96, "resistivity_times_mean_free_path_along_worst_axis_1e-16_ohm_m2": 13.6}, "structure": {"cell": {"a": 11.873, "b": 2.822, "c": 5.549, "beta": 104.67}, "sites": [["Pt", "2a", 0, 0, 0], ["Pt", "4i", 0.3357, 0, 0.6672], ["Pt", "4i", 0.3438, 0, 0.1821], ["Al", "2c", 0, 0, 0.5]], "relaxed_in": "r²SCAN", "starting_structure": "a calculated one from the Alexandria database"}, "ground_state": {"method": "r²SCAN", "program": "dft", "energy_above_hull_meV_per_atom": 42, "magnetic_order": "none"}, "notes_on_the_results": {"notes": ["The plasma frequency is 6.81 eV along b, 5.56 at 19° from the normal to the ab plane and 4.02 at 19° from a, with a root mean square of 5.58. On their own k-mesh, these sums have 0.84 states per eV and atom at the Fermi level.", "The resistivity times λ is 5.96 × 10⁻¹⁶ Ω m² along b, 8.49 at 17° from the normal to the ab plane and 13.6 at 17° from a, with a harmonic mean of 8.36.", "The remaining notes are on the crystal's structure and ground state.", "Another structure of this formula, one built by analogy with a form of Pd₅Al, in space group Pnma, lies 33 meV per atom below the crystal."]}, "run_times": {"this_property": ["r²SCAN single point with band energies, 6 runs (6 atoms, 525 k-points): from 7 s (bands at 320 k-points) to 13 s (bands at 799 k-points) on 16 vCPUs (Intel Xeon), summing to 61 s.", "BoltzTraP2, band interpolation and Boltzmann transport, 3 runs (6 atoms, 8 bands): from 8 s (262 irreducible k-points) to 14 s (1,598 irreducible k-points) on 4 vCPUs (AMD EPYC), summing to 31 s.", "Together these used 18 vCPU-minutes."]}}